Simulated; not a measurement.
{"formula": "La2AuS4", "space_group": "P2_1/c", "property": "refractive index and optical absorption", "method": {"name": "r²SCAN by independent particles, moved to HSE06's gap, without excitons, local fields, phonons or spin–orbit coupling", "program": "dft", "known_error": "In our tests on 54 crystals with direct gaps over 1.2 eV, it missed the refractive index measured below the gap by 3% on average, while Abbe numbers were about a quarter too high, and absorption near the edge was often only half the measured."}, "notes": ["If p, d or f levels of Au form a band edge, spin–orbit coupling mixes them, which can brighten a weak or forbidden transition, though not one that parity forbids, and can shrink the spread between polarisations. r²SCAN misplaces the f levels of La, so the transitions from or to them are unreliable.", "The onsets share the error of HSE06's gap. In our tests on 150 semiconductors to which it gave 1 to 4 eV, HSE06 missed the measured gap by 0.3 eV on average, and was up to about 1 eV too narrow in ionic ones.", "Coordinates of k are in the reciprocal axes of the conventional cell.", "The remaining notes are on the crystal's structure and ground state.", "The gap in r²SCAN is typically 20 to 30% too narrow, by our tests."], "values": {"refractive_index_at_long_wavelengths": 2.73, "electronic_permittivity": 7.43, "refractive_index_at_589_nm": 2.95, "refractive_index_at_589_nm_by_polarisation": {"at 40° from a": 2.93, "at 27° from c": 2.96, "along b": 2.97}, "birefringence_at_long_wavelengths": 0.035, "birefringence_at_589_nm": 0.036, "abbe_number": null, "onset_of_direct_absorption_at_1_per_μm_eV": 2.75, "onset_above_band_gap_eV": 0.25, "onset_of_direct_absorption_at_10_per_μm_eV": 3.09, "direct_absorption_at_589_nm_per_μm": 0, "efficiency_of_an_ideal_solar_cell_0.5_μm_thick_by_direct_absorption_percent": 7.3}, "structure": {"cell": {"a": 8.01, "b": 7.596, "c": 10.95, "beta": 102.6}, "sites": [["La", "4e", 0.0457, 0.1991, 0.3465], ["La", "4e", 0.4392, 0.1413, 0.16], ["Au", "4e", 0.3468, 0.5925, 0.0547], ["S", "4e", 0.1063, 0.5436, 0.4678], ["S", "4e", 0.1561, 0.1103, 0.6119], ["S", "4e", 0.2551, 0.6079, 0.7951], ["S", "4e", 0.4284, 0.1973, 0.8998]], "relaxed_in": "r²SCAN", "starting_structure": "a guess, made by putting other elements into another crystal's structure, and relaxing or resizing it with learned potentials"}, "ground_state": {"method": "r²SCAN", "program": "dft", "energy_above_hull_meV_per_atom": 40, "magnetic_order": "none"}, "notes_on_the_results": {"notes": ["Every transition is moved up by 0.58 eV, which makes the least direct gap 2.67 eV, as in HSE06. The band gap in HSE06 is 2.50 eV, and without phonons nothing is absorbed between the two.", "The transition across r²SCAN's least direct gap, at a point near k = (0.16, 0.39, 0.07), is weak: its Kane energy 2|p|²/m is 0.07 eV, as a mean over polarisations. The first transition at that point whose mean Kane energy is 1 eV or more lies 0.97 eV higher.", "Some polarisation reaches 1 per μm at 2.71 eV, and at 2.83 eV all of them do, a spread of 0.12 eV. The first polarisation lies along b and the last at 42° from a, 90° apart.", "Up to 10 eV, the mean ε₂, smoothed by 0.1 eV, has a peak of 9.5 at 4.2 eV.", "The mean index rises by 0.2344 from 656 to 486 nm, for an Abbe number of 8.3, which doesn't count, since the crystal absorbs at or near those wavelengths.", "Sunlight (AM1.5G) offers 6.3 mA/cm² above the band gap of 2.50 eV, of which a film 500 nm thick on a mirror, with no reflection at its front, absorbs 3.6 by direct transitions. With only the radiative loss of a perfect absorber with that gap, a film's efficiency would be 7.3%."]}, "run_times": {"this_property": ["HSE06 single point with band energies (28 atoms, 18 k-points, bands at 8 k-points): 44 s on 32 vCPUs (AMD EPYC).", "r²SCAN single point with independent-particle optics (28 atoms, 30 k-points, 346 bands, k·p interpolation between the k-points): 90 s on 16 vCPUs (AMD EPYC).", "r²SCAN single point with independent-particle optics (28 atoms, 30 k-points, 1 k-point for the optics, 143 empty bands): 24 s on 16 vCPUs (AMD EPYC).", "Together these used 54 vCPU-minutes."]}}